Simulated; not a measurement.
{"formula": "Tl3Mn2CrF9", "space_group": "C2/m", "property": "magnetic ordering temperature, exchange couplings and magnons", "method": {"name": "r²SCAN+U (U = 1.7 eV on Mn and 1 eV on Cr) fit to collinear orders' energies, with a classical Monte Carlo", "program": "The DFT code and UppASD 6.0.2", "known_error": "On oxides and fluorides with a U it was mostly too low, and came within a quarter of the measured ordering temperature for 7 of 9 in our first test but only 1 of 11 in a second, where it gave 0.1 to 2 times the measured one, and it was far too high for a ferromagnetic iodide."}, "notes": ["The couplings are from the energies of collinear orders, with the relaxed crystal held. 14 runs were made, in cells of up to 60 atoms. The k-meshes have 9 to 18 points.", "The magnons are from linear spin-wave theory without anisotropy.", "The Curie–Weiss temperature is much rougher than an ordering temperature, and can have the wrong sign where couplings compete.", "A coupling's neighbours are the number of such pairs that an atom of its first site has, on average.", "With a U the couplings and magnons may still be too strong. Classical spins order too low, which can hide that in the temperature.", "The values leave out spin–orbit coupling.", "The remaining notes are on the crystal's structure and ground state.", "In our tests on five chlorides and bromides, the gap in r²SCAN with a U was up to 1.5 eV too narrow. We have tested no fluoride, whose gap may be several eV too narrow.", "With spin–orbit coupling a gap in r²SCAN+U is usually too narrow, so it needn't be nearer the real one than the gap without.", "r²SCAN+U can choose the wrong magnetic order, or give one to a crystal that really has none.", "With a U, an order of the d orbitals can distort a crystal far more than it really does."], "caution": "The crystal's structure or ground state is in some doubt; see the notes after the results.", "structure": {"cell": {"a": 10.587, "b": 5.891, "c": 7.36, "beta": 92.92}, "sites": [["Tl", "2a", 0, 0, 0], ["Tl", "4i", 0.3277, 0, 0.6646], ["Mn", "4i", 0.3386, 0, 0.1656], ["Cr", "2c", 0, 0, 0.5], ["F", "2b", 0, 0.5, 0], ["F", "4e", 0.25, 0.25, 0], ["F", "4i", 0.1856, 0, 0.3321], ["F", "8j", 0.0734, 0.2413, 0.666]], "relaxed_in": "r²SCAN+U (U = 1.7 eV on Mn and 1 eV on Cr)", "starting_structure": "a calculated one from the Alexandria database"}, "values": {"neel_temperature_K": 49, "mean_field_temperature_K": 80, "curie_weiss_temperature_K": -33, "model_keeps_the_order": true, "magnon_bandwidth_meV": 15, "fastest_magnon_speed_km_per_s": 2.9, "slowest_magnon_speed_km_per_s": 0.95, "mean_spins_with_what_they_induce_μB": {"Mn": 5.0, "Cr": 4.0}, "chief_couplings": [{"pair": "Mn–Cr", "distance_Å": 4.15, "neighbours": 2, "spins": "parallel", "J_meV": 3.23}, {"pair": "Mn–Cr", "distance_Å": 4.45, "neighbours": 1, "spins": "opposed", "J_meV": -5.29}, {"pair": "Mn–Mn", "distance_Å": 4.2, "neighbours": 2, "spins": "opposed", "J_meV": -5.03}, {"pair": "Mn–Mn", "distance_Å": 4.3, "neighbours": 1, "spins": "parallel", "J_meV": -3.28}, {"pair": "Cr–Cr", "distance_Å": 5.89, "neighbours": 2, "spins": "parallel", "J_meV": 0.38}]}, "ground_state": {"method": "r²SCAN+U", "program": "dft", "energy_above_hull_meV_per_atom": 20, "magnetic_order": "antiferromagnetic"}, "notes_on_the_results": {"notes": ["They are fitted to E = −Σ J e·e over pairs of unit vectors, so a positive J favours parallel spins. There are 7 couplings, out to 5.9 Å, which take in those of longer bonds. Of the couplings, 2 are too small to tell from none, and taken as none. The fit misses the energies by 0.08 meV per spin, where those energies span 16 meV per spin.", "All of one atom's couplings add up to: Mn +18.5, Cr +24.3 meV. In such a sum each counts as positive where it favours this order. In the model, parallel spins lie 14 meV per spin above this order, with the structure held.", "In the model this order is stable against every small turn, so no spiral, canting or other order lies lower.", "With the same couplings, quantum spins that all had one S would have mean-field and Curie–Weiss temperatures (S + 1)/S times as large as these classical ones. But the model's moments differ in size, and if the real spins do too, no such factor holds.", "The remaining notes are on the crystal's structure and ground state.", "The crystal's relaxation began in space group P-3m1 with 15 atoms in the primitive cell, and didn't keep that symmetry.", "The ground state's band edges weren't searched for again with spin–orbit coupling, so its gap with that may be too wide."]}, "run_times": {"this_property": ["r²SCAN+U single point, 14 runs (spin-polarised): from 5 s (30 atoms, 18 k-points) to 36 s (60 atoms, 12 k-points) on 16 vCPUs, summing to 3.4 min.", "UppASD, classical Heisenberg Monte Carlo temperature scan with the model's ground state and spin waves (6 spins and 20 couplings per cell, supercells of some thousands of spins): 23 s on 16 vCPUs (AMD EPYC).", "Together these used 61 vCPU-minutes."]}}